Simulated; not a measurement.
{"formula": "NaMg2In2Cl7", "space_group": "C2/m", "property": "spin–orbit splittings at the band edges", "method": {"name": "r²SCAN with spin–orbit coupling", "program": "dft", "known_error": "In our tests on 11 semiconductors with no atom heavier than tellurium, r²SCAN's split-off energies were typically 5% under the measured ones (in Carrier and Wei, arXiv:cond-mat/0403409), while its gaps are usually too narrow, and its spin splittings have had only one test against measurement (Sakano et al., arXiv:1205.3005)."}, "notes": ["The bands, and so the gap, were made self-consistent with spin–orbit coupling, with no atom moved.", "The crystal has an inversion, which with time reversal keeps every level twofold, so no band's spins are split.", "Coordinates of k are in the reciprocal axes of the conventional cell.", "The remaining notes are on the crystal's structure and ground state.", "The gap of a halide in r²SCAN+rVV10 is typically 25 to 35% too narrow, by our tests."], "structure": {"cell": {"a": 6.962, "b": 6.941, "c": 12.941, "beta": 101.23}, "sites": [["Na", "2a", 0, 0, 0], ["Mg", "4i", 0.4304, 0, 0.8049], ["In", "4i", 0.1807, 0, 0.3697], ["Cl", "2b", 0, 0.5, 0], ["Cl", "4i", 0.3772, 0, 0.6122], ["Cl", "8j", 0.1903, 0.2539, 0.8137]], "relaxed_in": "r²SCAN+rVV10", "starting_structure": "a calculated one from the Alexandria database"}, "values": {"r²SCAN_gap_without_the_coupling_eV": 3.67, "r²SCAN_gap_with_the_coupling_eV": 3.64, "valence_top_at": "zone-boundary point k = (0.5, 0.5, −0.5)", "conduction_bottom_at": "zone-boundary point k = (0.5, 0.5, −0.5)", "valence_spin_splitting_meV": 0, "valence_spin_splitting_coefficient_α_eV_Å": 0, "conduction_spin_splitting_meV": 0, "conduction_spin_splitting_coefficient_α_eV_Å": 0}, "ground_state": {"method": "r²SCAN+rVV10", "program": "dft", "energy_above_hull_meV_per_atom": 80, "magnetic_order": "none"}, "notes_on_the_results": {"notes": ["Without the coupling, neither edge is a threefold level that lies clear of the other bands, so no split-off energy is given."]}, "run_times": {"this_property": ["r²SCAN single point, 2 runs (12 atoms): 4 s (36 k-points) and 7 s (147 k-points) on 4 vCPUs (AMD EPYC).", "r²SCAN single point with band energies (12 atoms, 36 k-points, bands at 75 k-points): 4 s on 16 vCPUs (AMD EPYC).", "r²SCAN single point with band energies (12 atoms, 36 k-points, bands at 8 k-points): 4 s on 4 vCPUs (AMD EPYC).", "r²SCAN+SOC single point with band energies (12 atoms, 36 k-points, with a search for the band edges over many further k-points): 8 s on 16 vCPUs (AMD EPYC).", "Together these used 4.2 vCPU-minutes."]}}